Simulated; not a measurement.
{"formula": "C32H28CaO14PbS4", "space_group": "C2/m", "property": "orbital make-up of the electronic states", "method": {"name": "r²SCAN+rVV10, with Löwdin's projections of the states", "program": "our DFT code", "known_error": "In our tests on 61 crystals, our DFT code and VASP agreed within 0.05 eV on a centre and 1 point on a share nine times in ten, but another choice of orbitals often changes a share by 10 to 60% of itself, and typically moves a centre by 0.1 eV, or by 0.3 for an early metal's d and 0.7 for a metal's p."}, "notes": ["Our DFT code projects the states on free atoms' orbitals, made orthogonal by Löwdin's method, and our own script averages over energy, so counts and shares are approximate.", "A shell's centre is the mean energy of the middle 80% of its filled states, over all its element's atoms, and its marks are the means around their 10% and 90% points. Its count includes its share of the bonds, so a formally empty shell has one too.", "What a shell has below the lowest energy that is counted, as in the 2s bands of N, O and F, is left out, so its count can be short.", "Energies are from the valence-band top, and states are counted down to −12 eV, or −17 for Pb 6s. A shell may have gaps between its marks, so its centre is a mean and needn't be a level. Weight in a distant band can pull a mark far out, and the centre too.", "The shares of the highest filled and the lowest empty state are means over any states that are degenerate with them. Those within 0.3 eV can differ, since a flatter band nearby can outweigh that state.", "The rest of the states lies in shells that aren't named, such as most elements' outer s, or in no orbital, as between the atoms. Most metals' empty p shells aren't projected on, so their neighbours' counts and shares take in part of that weight.", "The empty d shell of Ca is projected on for the shares, and not for the counts.", "The d shell of Ca is wide enough to take in part of the neighbours' states, so its weight in the filled states can be too high.", "These states are calculated without spin–orbit coupling, which would split Pb 6p.", "The remaining notes are on the crystal's structure and ground state.", "The gap in r²SCAN+rVV10 is typically 20 to 30% too narrow, by our tests."], "values": {"filled_shells": {"Pb 6s": {"electrons_per_atom": 2.0, "centre_eV": -5.21, "lower_mark_eV": -7.8, "upper_mark_eV": 0.0}, "Pb 6p": {"electrons_per_atom": 1.0, "centre_eV": -2.9, "lower_mark_eV": -7.2, "upper_mark_eV": -1.4}, "H 1s": {"electrons_per_atom": 0.7, "centre_eV": -5.87, "lower_mark_eV": -9.9, "upper_mark_eV": -3.4}, "C 2p": {"electrons_per_atom": 2.8, "centre_eV": -5.06, "lower_mark_eV": -9.4, "upper_mark_eV": -1.5}, "O 2p": {"electrons_per_atom": 4.8, "centre_eV": -3.39, "lower_mark_eV": -7.0, "upper_mark_eV": -1.0}, "S 3p": {"electrons_per_atom": 2.1, "centre_eV": -5.94, "lower_mark_eV": -8.9, "upper_mark_eV": -1.9}}, "shares_within_0.3_eV_of_the_valence_band_top_percent": {"O 2p": 64, "Pb 6s": 19, "C 2p": 10, "S 3p": 3, "H 1s": 1, "the rest": 4}, "shares_within_0.3_eV_of_the_conduction_band_bottom_percent": {"C 2p": 77, "O 2p": 11, "S 3p": 3, "H 1s": 1, "the rest": 7}, "shares_of_the_highest_filled_state_percent": {"O 2p": 63, "Pb 6s": 18, "C 2p": 9, "S 3p": 4, "H 1s": 1, "the rest": 5}, "shares_of_the_lowest_empty_state_percent": {"C 2p": 77, "O 2p": 11, "S 3p": 3, "H 1s": 1, "the rest": 9}}, "structure": {"cell": {"a": 11.101, "b": 23.36, "c": 8.164, "beta": 128.5}, "sites": [["Ca", "2a", 0, 0, 0], ["Pb", "2c", 0, 0, 0.5], ["H", "8j", 0.042, 0.4426, 0.184], ["H", "8j", -0.0078, 0.2604, 0.8326], ["H", "8j", -0.0279, 0.4472, 0.3321], ["H", "8j", 0.1178, 0.1252, 0.1384], ["H", "8j", 0.1356, 0.4026, 0.4187], ["H", "8j", 0.1379, 0.3393, 0.0989], ["H", "8j", 0.245, 0.2966, 0.6063], ["C", "8j", 0.073, 0.442, 0.3395], ["C", "8j", 0.0783, 0.2857, 0.8423], ["C", "8j", 0.1119, 0.2745, 0.7074], ["C", "8j", 0.1547, 0.0896, 0.8521], ["C", "8j", 0.1581, 0.3293, 0.9881], ["C", "8j", 0.2009, 0.1504, 0.1412], ["C", "8j", 0.2216, 0.3057, 0.7142], ["C", "8j", 0.2329, 0.1383, 1.0043], ["O", "4i", 0.2621, 0, 0.3033], ["O", "8j", 0.0424, 0.0652, 0.829], ["O", "8j", 0.0977, 0.1939, 0.4704], ["O", "8j", 0.2048, 0.0751, 0.757], ["S", "4h", 0, 0.2249, 0.5], ["S", "4i", 0.2969, 0, 0.5154]], "relaxed_in": "r²SCAN+rVV10", "starting_structure": "a measured one from the Crystallography Open Database"}, "ground_state": {"method": "r²SCAN+rVV10", "program": "our DFT code", "energy_above_hull_meV_per_atom": 217, "magnetic_order": "none"}, "run_times": {"this_property": ["Our DFT code, r²SCAN+rVV10 single point with density of states, 2 runs (80 atoms, 4×4×4 k-mesh, 8×8×8 k-mesh for the density of states): 6.6 to 6.7 min each on 16 vCPUs (AMD EPYC).", "Of these, the runs added for the analysis of the shells (methods run: r²SCAN+rVV10) used 1.8 vCPU-hours.", "Of these, the runs added for the analysis of the band edges (methods run: r²SCAN+rVV10) used 1.8 vCPU-hours.", "A calculation may also rest on runs that weren't added for it."]}}